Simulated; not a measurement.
{"formula": "Sc6IrSb2", "space_group": "P-62m", "property": "Bader charges", "method": {"name": "r²SCAN, with Bader's analysis of the density", "program": "our DFT code", "known_error": "In our tests on over 100 crystals, our DFT code's and VASP's mean charges of an element differed by 0.01 e in the median, and by about 0.3 e at most, in perchlorates, where our DFT code's match a calculation with all the electrons."}, "notes": ["A Bader charge is not an oxidation state: in a salt it's usually smaller, and in an alloy it also counts how the atoms share the space.", "Our own script averages the atoms' charges, and gives any maximum of the density on a bond between two like atoms of a non-metal or metalloid to those atoms.", "Electrons between the atoms, as in an electride, count as an atom's unless the density has a maximum there.", "The values leave out spin–orbit coupling."], "caution": "The crystal's structure or ground state is in some doubt; see the notes after the results.", "structure": {"cell": {"a": 7.682, "c": 3.946}, "sites": [["Sc", "3f", 0.3928, 0, 0], ["Sc", "3g", 0.7611, 0, 0.5], ["Ir", "1a", 0, 0, 0], ["Sb", "2d", "1/3", "2/3", 0.5]], "relaxed_in": "r²SCAN", "starting_structure": "a calculated one, made by putting other elements into a structure from the Materials Project or the Crystallography Open Database and relaxing it with the learned potential PET-OMat"}, "values": {"mean_charges_e": {"Sc": 1.37, "Ir": -3.78, "Sb": -2.22}, "mean_basin_volumes_Å3": {"Sc": 13.5, "Ir": 40.8, "Sb": 40.0}}, "ground_state": {"method": "r²SCAN", "program": "our DFT code", "energy_above_hull_meV_per_atom": 5, "magnetic_order": "ferromagnetic", "kind_of_order_is_decided_in_this_method": false}, "notes_on_the_results": {"notes": ["The remaining notes are on the crystal's structure and ground state.", "The magnetic order is undecided, since the lowest states are too close to rank with confidence. DFT often gives a metal weak moments that the real one lacks, so this one's may not be real."]}, "run_times": {"this_property": ["Our DFT code, r²SCAN single point with Bader charges (9 atoms, 624 k-points, spin-polarised): 2.8 min on 4 vCPUs (AMD EPYC)."]}}